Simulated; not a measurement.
{"formula": "BaMg2(BO3)2", "space_group": "P-1", "property": "electric field gradients and quadrupole couplings", "method": {"name": "r²SCAN", "program": "dft", "known_error": "In our tests on 74 crystals, 83 quadrupole couplings of various elements lay typically 10% from the measured ones, and within 25% four times in five, though small ones can be far off."}, "notes": ["The gradients are for atoms at rest. Vzz is the tensor's principal value of largest size. A coupling is the size of eQVzz/h, for the isotope's tabulated quadrupole moment Q (Stone, IAEA, INDC(NDS)-0833, 2021). A site's number counts its element's sites in the structure's order.", "The remaining notes are on the crystal's structure and ground state.", "The gap in r²SCAN is typically 20 to 30% too narrow, by our tests."], "caution": "Some of these results are doubtful; see the notes after them.", "values": {"sites": {"Ba": {"Vzz_1e21_V_per_m2": 13.2, "asymmetry": 0.75, "isotope": "137Ba", "quadrupole_coupling_size_MHz": 75.3, "highest_NQR_line_MHz": 41.0}, "Mg": {"Vzz_1e21_V_per_m2": 1.84, "asymmetry": 0.8, "isotope": "25Mg", "quadrupole_coupling_size_MHz": 8.84, "highest_NQR_line_MHz": 2.42}, "B": {"Vzz_1e21_V_per_m2": 2.72, "asymmetry": 0.24, "Vzz_axis": "at 88° to its shortest bond (to O)", "isotope": "11B", "quadrupole_coupling_size_MHz": 2.67, "highest_NQR_line_MHz": 1.35}, "O1": {"Vzz_1e21_V_per_m2": -6.28, "asymmetry": 0.71, "isotope": "17O", "quadrupole_coupling_size_MHz": 3.89, "highest_NQR_line_MHz": 1.08}, "O2": {"Vzz_1e21_V_per_m2": -6.24, "asymmetry": 0.7, "isotope": "17O", "quadrupole_coupling_size_MHz": 3.86, "highest_NQR_line_MHz": 1.07}, "O3": {"Vzz_1e21_V_per_m2": -6.08, "asymmetry": 0.8, "isotope": "17O", "quadrupole_coupling_size_MHz": 3.76, "highest_NQR_line_MHz": 1.03}}}, "structure": {"cell": {"a": 4.975, "b": 5.183, "c": 6.91, "alpha": 86.47, "beta": 73.28, "gamma": 62.34}, "sites": [["Ba", "1a", 0, 0, 0], ["Mg", "2i", 0.4243, 0.3219, 0.6433], ["B", "2i", 0.2685, 0.3068, 0.2723], ["O", "2i", 0.0225, 0.535, 0.2233], ["O", "2i", 0.3368, 0.022, 0.2404], ["O", "2i", 0.478, 0.3542, 0.3465]], "relaxed_in": "r²SCAN", "starting_structure": "a calculated one from the Alexandria database"}, "ground_state": {"method": "r²SCAN", "program": "dft", "energy_above_hull_meV_per_atom": 71, "magnetic_order": "none"}, "notes_on_the_results": {"notes": ["By Löwdin's projections, B's p orbital along the axis of Vzz holds 0.56 electrons, and the two across it 0.64 each on average. These counts move charge from anions to cations, so they compare only between sites with like neighbours, and to about 0.03 electron. In our tests an imbalance of under 0.2 electron followed the gradient poorly.", "Where the asymmetry is near 1, Vzz's sign and axis say little."]}, "run_times": {"this_property": ["r²SCAN single point with electric field gradients (11 atoms, 280 k-points): 9 s on 16 vCPUs (AMD EPYC).", "r²SCAN single point (11 atoms, 280 k-points): 12 s on 16 vCPUs (AMD EPYC).", "Together these used 5.6 vCPU-minutes."]}}